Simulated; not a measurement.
{"formula": "La3YP4", "space_group": "Cmmm", "property": "plasma frequency and Fermi velocity", "method": {"name": "r²SCAN+rVV10", "program": "The DFT code and BoltzTraP2 26.3.1", "known_error": "In our tests on 28 metals, its plasma frequencies missed the measured ones by 13% in the median and were mostly too high, most of all in the magnets Fe and FeSn, at 1.7 and 2.6 times the measured."}, "notes": ["BoltzTraP2 interpolated the bands from 8547 irreducible k-points. The sums over the Fermi surface are at 300 K, without spin–orbit coupling. The plasma frequency is Drude's, unscreened. All electrons are taken to have one mean free path λ, which isn't calculated. Correlations that make electrons heavier are left out."], "caution": "Some of these results are doubtful; see the notes after them.", "structure": {"cell": {"a": 8.427, "b": 11.91, "c": 4.214}, "sites": [["La", "2a", 0, 0, 0], ["La", "4f", 0.25, 0.25, 0.5], ["Y", "2b", 0.5, 0, 0], ["P", "4h", 0.2589, 0, 0.5], ["P", "4i", 0, 0.2547, 0]], "relaxed_in": "r²SCAN+rVV10", "starting_structure": "a calculated one from the Alexandria database"}, "values": {"plasma_frequency_eV": 0.55, "rms_fermi_velocity_1e5_m_per_s": 3.06, "resistivity_times_mean_free_path_1e-16_ohm_m2": 553, "lowest_plasma_frequency_eV": 0.52, "highest_plasma_frequency_eV": 0.59, "resistivity_times_mean_free_path_along_best_axis_1e-16_ohm_m2": 473, "resistivity_times_mean_free_path_along_worst_axis_1e-16_ohm_m2": 617}, "ground_state": {"method": "r²SCAN+rVV10", "program": "dft", "energy_above_hull_meV_per_atom": 21, "magnetic_order": "none"}, "notes_on_the_results": {"notes": ["The plasma frequency is 0.59 eV along b, 0.53 along c and 0.52 along a, with a root mean square of 0.55. On their own k-mesh, these sums have 0.032 states per eV and atom at the Fermi level.", "The resistivity times λ is 473 × 10⁻¹⁶ Ω m² along b, 592 along c and 617 along a, with a harmonic mean of 553.", "In this method it has few carriers, whose number rests on a slight overlap of the bands, so these figures are only rough.", "The remaining notes are on the crystal's structure and ground state.", "The ground state's bands, in r²SCAN+rVV10, touch or overlap only slightly, and that functional can close a real gap."]}, "run_times": {"this_property": ["r²SCAN+rVV10 single point with band energies, 15 runs (8 atoms, 240 k-points): from 10 s (bands at 72 k-points) to 42 s (bands at 2,137 k-points) on 16 vCPUs (AMD EPYC), summing to 5.4 min.", "BoltzTraP2, band interpolation and Boltzmann transport, 5 runs (8 atoms, 7 bands): from 3 s (72 irreducible k-points) to 50 s (3,048 irreducible k-points) on 4 vCPUs, summing to 66 s.", "BoltzTraP2, band interpolation and Boltzmann transport (8 atoms, 7 bands, 8,547 irreducible k-points): 5.1 min on 32 vCPUs (AMD EPYC).", "Together these used 4.2 vCPU-hours."]}}